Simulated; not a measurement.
{"formula": "FeNiP", "space_group": "P4/nmm", "property": "orbital make-up of the electronic states", "method": {"name": "r²SCAN, with Löwdin's projections of the states", "program": "our DFT code", "known_error": "In our tests on 61 crystals, our DFT code and VASP agreed within 0.05 eV on a centre and 1 point on a share nine times in ten, but another choice of orbitals often changes a share by 10 to 60% of itself, and typically moves a centre by 0.1 eV, or by 0.3 for an early metal's d and 0.7 for a metal's p."}, "notes": ["Our DFT code projects the states on free atoms' orbitals, made orthogonal by Löwdin's method, and our own script averages over energy, so counts and shares are approximate.", "A shell's centre is the mean energy of the middle 80% of its filled states, over all its element's atoms, and its marks are the means around their 10% and 90% points. Its count includes its share of the bonds, so a formally empty shell has one too.", "Energies are from the Fermi level, and states are counted down to −12 eV, or −17 for P 3p. A shell may have gaps between its marks, so its centre is a mean and needn't be a level. Weight in a distant band can pull a mark far out, and the centre too.", "Densities of states are of both spins, and are converged to about 5%, except beside narrow peaks and in dips. Those at the Fermi level are averaged over about 0.1 eV, so beside a steep edge they take in its tail.", "The rest of the states lies in shells that aren't named, such as most elements' outer s, or in no orbital, as between the atoms. Most metals' empty p shells aren't projected on, so their neighbours' counts and shares take in part of that weight.", "The remaining notes are on the crystal's structure and ground state.", "r²SCAN puts the magnetic metals Cr, Fe and Co too low in energy beside many of their compounds, so one that has been made can seem unstable, most of all where that element is among its competing phases.", "In square sheets of Fe in tetrahedra, r²SCAN gives moments that are too large, and often a gap. Real crystals with such sheets are mostly metals, with smaller moments or, as in FeSe and LiFeAs, no magnetic order.", "r²SCAN can give a metal moments that are too large, or that the real one lacks, and can choose the wrong order."], "caution": "The crystal's structure or ground state is in some doubt; see the notes after the results.", "values": {"filled_shells": {"Fe 3d": {"electrons_per_atom": 6.9, "centre_eV": -2.83, "lower_mark_eV": -5.6, "upper_mark_eV": -0.8}, "Ni 3d": {"electrons_per_atom": 8.8, "centre_eV": -2.32, "lower_mark_eV": -4.4, "upper_mark_eV": -1.0}, "P 3p": {"electrons_per_atom": 3.8, "centre_eV": -5.6, "lower_mark_eV": -7.6, "upper_mark_eV": -2.4}}, "states_at_the_fermi_level_per_eV_per_atom": 0.4, "mean_states_per_eV_per_atom_in_ranges_from_the_fermi_level": {"−1.5 to 0 eV": 0.92, "−0.3 to 0 eV": 0.34, "0 to 0.3 eV": 0.54, "0 to 1.5 eV": 0.64}, "shares_at_the_fermi_level_percent": {"Fe 3d": 45, "Ni 3d": 31, "P 3p": 15, "the rest": 8}, "states_at_the_fermi_level_per_eV_per_atom_of_its_element": {"Fe 3d": 0.54, "Ni 3d": 0.37, "P 3p": 0.18}}, "structure": {"origin_choice": 2, "cell": {"a": 3.437, "c": 5.771}, "sites": [["Fe", "2a", 0.75, 0.25, 0], ["Ni", "2c", 0.25, 0.25, 0.3655], ["P", "2c", 0.25, 0.25, 0.7379]], "relaxed_in": "r²SCAN", "starting_structure": "a calculated one from the Alexandria database"}, "ground_state": {"method": "r²SCAN", "program": "our DFT code", "energy_above_hull_meV_per_atom": 101, "magnetic_order": "ferrimagnetic"}, "notes_on_the_results": {"notes": ["Within 1.5 eV of the Fermi level the density of states, per eV and atom and averaged over about 0.1 eV, is highest (1.74) at −1.05 eV. Within 1.5 eV of the Fermi level it is lowest (0.31) at −0.15 eV.", "The remaining notes are on the crystal's structure and ground state.", "The crystal lies 101 meV per atom above another structure of this formula, one built by analogy with a form of FeCoP, in space group Pnma.", "Another structure of this formula, one from the Materials Project in space group P-62m, lies 89 meV per atom below the crystal."]}, "run_times": {"this_property": ["Our DFT code, r²SCAN single point with density of states (6 atoms, 600 k-points, 4,332-point k-mesh for the density of states, spin-polarised): 29 s on 16 vCPUs (Intel Xeon)."]}}